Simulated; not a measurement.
{"property": "hyperfine couplings of a paramagnetic defect, as ESR and ENDOR would see them", "host": "polar orthorhombic HfO₂", "formula": "HfO2", "defect": "La on a site of Hf next to Ta on a site of Hf", "symbol": "La_Hf–Ta_Hf", "charge": 1, "spin_S": "1/2", "method": "Every coupling is calculated by DFT, and not measured, in the plane-wave PAW program VASP 6.6.1 (a patched build), with the tensors as in Szász, Hornos, Marsman and Gali (Phys. Rev. B 88, 075202). Each is under its method's name: the screened hybrid HSE06; DD-PBE0, an unscreened hybrid with a share of 1/ε∞ = 0.212 of exact exchange (with ε∞ from r²SCAN in our DFT code); the meta-GGA r²SCAN; or the GGA PBEsol. With less exact exchange a trapped carrier tends to spread further. The cell has 144 sites, on r²SCAN's lattice from our DFT code, with the Γ point alone, a cutoff of 400 eV and the PAW files Hf_sv, La_GW, O and Ta_sv_GW. The starting structure and the spin came from an earlier search over sites, shapes and spins, in r²SCAN and HSE06 in our DFT code. HSE06 relaxed it at that spin, aiming at forces under 0.05 eV/Å. Each method was then made self-consistent at that one structure and spin, from HSE06's orbitals. The contact term includes VASP's perturbative term for the core's polarisation at O, which VASP finds with a GGA's potential in every method. It leaves out the frozen core's polarisation at Hf, La and Ta. No quadrupole coupling is given for La, Ta and Hf, as the field gradient there depends too much on the PAW file or on spin–orbit coupling. The calculation is scalar-relativistic, with no spin–orbit coupling, and so has no g shift and no orbital term. It has no vibrations either. Nuclear spins, moments and abundances are from EasySpin's table, after Stone (IAEA INDC(NDS)-0658 and 0650).", "lab_check": "For nuclei other than transition-metal guests' own, the method passed its check against 73 measured couplings of 45 centres: HSE06's median error in a coupling's size was 7%, with 65 within 30%. DD-PBE0's was 7%, r²SCAN's 10% and PBEsol's 19%. HSE06's median error in 16 measured quadrupole couplings' sizes was 8%, and 58 of 71 centres had the point group of their source's model. Signs weren't checked, and many of the measured values were read from abstracts or from others' tables. Another 8 measured centres have no finished calculation.", "known_error": "In tests in HSE06 on a few centres, the largest coupling of the atom with the most spin changed by up to 7% in a cell twice as large (5 centres, in SiC, AlN, Si₃N₄ and HfO₂), by up to 3% with a higher cutoff and finer grids (9 centres), and by under 1% when relaxed further (10). In the first two of those tests, weaker couplings changed by up to 11% and 6%. All of those were at the Γ point. For five more centres in smaller cells of InGaZnO₄, In₂O₃ and ZnO, three of them at a mean-value point, the higher cutoff and finer grids changed none by over 4%. In narrower gaps the spin reaches further, and the errors are larger: for Se⁺ in Si, in PBEsol, 512 sites on a mesh changed the nearest Si's coupling by about 20%, and a weaker one by over a factor of two. Each PAW file was tested on a few small radicals or free ions, against all-electron X2C in PySCF in the same functional, with the coupling's operator by our own code. Each isotope below has VASP's error in a for the worst test with s-like spin, and for the worst with pure p or d spin, whose a comes from polarisation alone, where there was such a test. Those errors are percentages of the all-electron HSE06 value, and a positive one lies on the side away from zero. With p or d spin, much of r²SCAN's and PBEsol's difference from HSE06 in a is this error in the core's treatment, so b and the atoms' spins compare the functionals more fairly. The field gradients weren't tested in that way. Quadrupole couplings of B, Zn, Ga, Ge and In may be somewhat off. Searching 61 defects again, with three times the random moves, found a lower state at 7 of their 183 stable charges (4%).", "definitions": "Couplings are for H = S·A·I, with the state's whole spin S, and include the sign of the isotope's magnetic moment. The isotropic part a is the contact term. The axial part b is half of the dipolar principal value of largest size, so an axial tensor has a + 2b along its axis and a − b across it. At g = 2, 28.0 MHz splits a line by 1 mT. Vzz is the electric field gradient's principal value of largest size, and η is |Vxx − Vyy|/|Vzz|. In the methods other than HSE06, b and Vzz are from the principal values whose axes lie nearest to HSE06's. An atom's spin is the net spin, in electrons, of all the space that is nearer to it than to any other atom, so a vacancy's is shared among its neighbours. The parts by angular momentum are those within its PAW sphere, which misses much of a diffuse orbital and can take in some of a neighbour's. Places are in Å from the defect's middle. They and the axes are in the Cartesian frame of the primitive cell below. A small v is a vacancy.", "notes": ["The search met a lower state, at this charge or another, in which the host had rearranged further or another defect had formed. That state wasn't taken as a start.", "No a is given in r²SCAN for Ta. In the other methods it may be well off too, through the PAW file. ", "In the search for starts this host's cell held electrons even around isovalent Zr, so a weakly held electron may be partly the host's own."], "structure_in_HSE06": {"in_words": "One La lies on a 7-fold site of Hf, with 8 O at 2.29 to 2.91 Å. One Ta lies on a 7-fold site of Hf, with 7 O at 1.93 to 2.24 Å. Those two atoms are 3.50 Å apart.", "atoms_as_element_x_y_z_spin": ["La -1.20 0.06 -1.27 0.03", "Ta 1.20 -0.06 1.27 0.00", "O 2.05 1.52 0.56 0.00", "O -0.45 0.93 0.85 0.00", "O 0.26 -1.38 0.07 0.01", "O 2.54 -1.02 2.46 0.00", "O 0.75 0.86 3.10 0.00", "O -0.03 -1.42 2.51 0.00", "O 2.76 -1.02 -0.01 0.00", "O -2.57 -1.18 0.07 0.00", "O -2.00 2.07 -2.08 0.52", "O 0.78 1.02 -2.10 0.00", "O -2.77 -1.17 -2.63 0.00", "O 0.07 -1.53 -2.60 0.00", "O -3.06 1.52 0.42 0.00", "O -2.65 3.99 -2.54 0.40"]}, "spin_on_all_atoms_by_element": {"HSE06": {"Hf": -0.02, "La": 0.03, "O": 0.99, "Ta": 0.0}, "DD-PBE0": {"Hf": -0.02, "La": 0.03, "O": 0.99, "Ta": 0.0}, "r²SCAN": {"Hf": -0.02, "La": 0.03, "O": 0.99, "Ta": 0.0}, "PBEsol": {"Hf": -0.01, "La": 0.04, "O": 0.98, "Ta": 0.0}}, "isotopes": {"¹³⁹La": {"I": "7/2", "γ/2π_MHz/T": 6.061, "Q_barn": 0.2, "natural_abundance_percent": 99.91, "tests_on_radicals": {"with pure d spin": "none", "with s-like spin": {"all_electron_a_in_HSE06_MHz": 2920, "VASP's_error_percent": {"HSE06": -8, "r²SCAN": -11, "PBEsol": -17}}, "VASP's_error_in_b_in_HSE06_percent": -2}}, "¹⁸¹Ta": {"I": "7/2", "γ/2π_MHz/T": 5.163, "Q_barn": 3.17, "natural_abundance_percent": 99.988, "tests_on_radicals": {"with pure d spin": {"all_electron_a_in_HSE06_MHz": -978, "VASP's_error_percent": {"HSE06": 28, "r²SCAN": 41, "PBEsol": 19}}}}, "¹⁷O": {"I": "5/2", "γ/2π_MHz/T": -5.774, "Q_barn": -0.0256, "natural_abundance_percent": 0.038, "tests_on_radicals": {"with s-like spin": {"all_electron_a_in_HSE06_MHz": -275, "VASP's_error_percent": {"HSE06": 3, "r²SCAN": 15, "PBEsol": 6}}, "with pure p spin": {"all_electron_a_in_HSE06_MHz": -58.8, "VASP's_error_percent": {"HSE06": 5, "r²SCAN": 69, "PBEsol": 19}}, "VASP's_error_in_b_in_HSE06_percent": 2}}, "¹⁷⁷Hf": {"I": "7/2", "γ/2π_MHz/T": 1.728, "Q_barn": 3.37, "natural_abundance_percent": 18.6, "tests_on_radicals": {"with pure d spin": "none", "with s-like spin": {"all_electron_a_in_HSE06_MHz": 511, "VASP's_error_percent": {"HSE06": 10, "r²SCAN": 10, "PBEsol": 12}}, "VASP's_error_in_b_in_HSE06_percent": -7}}}, "about_the_shells": "No symmetry was imposed on the runs. The approximate point group has those of the crystal's operations that keep the nearby atoms within 0.07 Å (0.2 Å in a flexible network, if its bonds match), and the main spins and their couplings within 15%, in HSE06 or on a mesh if one was run. Spins and tensors are averaged over it, since the supercell and its k-point often have less symmetry than the defect. Where they split like nuclei by more than that, the group found is too low. A shell is the nuclei of one element that lie about as far from the defect's middle and whose principal values match within about 5% of the largest, by symmetry or by chance. Its values are their mean, and its place, neighbours and axis are those of one of them. Only the defect's own atoms, those with the most spin and the most strongly coupled are given, and none that lies nearly as close to the defect's image in the next cell. The values are for one frozen structure, whose spin can be gathered on fewer atoms than ESR finds. A real centre that hops or tunnels between like distortions shows their average, and one on another of the host's sites may differ.", "approximate_point_group": "C1", "shells": [{"nucleus": "¹³⁹La", "count": 1, "role": "the defect's own", "place_Å": "-1.20 0.06 -1.27", "from_the_nearest_atom_with_the_most_spin_Å": 2.31, "neighbours": "8 O at 2.29 to 2.91 Å", "spin_on_each_atom": {"HSE06": 0.031, "DD-PBE0": 0.032, "r²SCAN": 0.033, "PBEsol": 0.035}, "spin_in_its_sphere_in_HSE06": {"s": 0.004, "p": 0.018, "d": 0.007, "f": 0.004}, "isotropic_a_MHz": {"HSE06": 129, "DD-PBE0": 125, "r²SCAN": 137, "PBEsol": 84.8}, "axial_b_MHz": {"HSE06": 47.0, "DD-PBE0": 47.3, "r²SCAN": 49.6, "PBEsol": 51.2}, "principal_values_in_HSE06_MHz": [223, 82.6, 81.7], "axis_of_b_in_HSE06": "-0.34 0.85 -0.41"}, {"nucleus": "¹⁸¹Ta", "count": 1, "role": "the defect's own", "place_Å": "1.20 -0.06 1.27", "from_the_nearest_atom_with_the_most_spin_Å": 5.1, "neighbours": "7 O at 1.93 to 2.24 Å", "spin_on_each_atom": {"HSE06": 0.0, "DD-PBE0": 0.0, "r²SCAN": 0.0, "PBEsol": 0.0}, "isotropic_a_MHz": {"HSE06": -1.06, "DD-PBE0": -1.02, "PBEsol": -2.06}, "axial_b_MHz": {"HSE06": 0.14, "DD-PBE0": 0.14, "r²SCAN": 0.17, "PBEsol": 0.19}, "principal_values_in_HSE06_MHz": [-1.24, -1.16, -0.79], "axis_of_b_in_HSE06": "-0.57 0.82 -0.01"}, {"nucleus": "¹⁷O", "count": 1, "role": "the one with the most spin in HSE06", "place_Å": "-2.00 2.07 -2.08", "neighbours": "1 O at 2.07 Å, 2 Hf at 2.08 to 2.09 Å and 1 La at 2.31 Å", "spin_on_each_atom": {"HSE06": 0.519, "DD-PBE0": 0.511, "r²SCAN": 0.482, "PBEsol": 0.429}, "spin_in_its_sphere_in_HSE06": {"s": 0.011, "p": 0.451}, "isotropic_a_MHz": {"HSE06": -59.8, "DD-PBE0": -55.6, "r²SCAN": -81.9, "PBEsol": -38.0}, "core's_part_of_a_in_HSE06_MHz": 73.6, "axial_b_MHz": {"HSE06": -85.8, "DD-PBE0": -84.4, "r²SCAN": -80.1, "PBEsol": -68.8}, "principal_values_in_HSE06_MHz": [-231, 26.5, 25.5], "axis_of_b_in_HSE06": "-0.21 0.96 -0.18", "quadrupole_coupling_eQVzz/h_MHz": {"HSE06": -8.9, "DD-PBE0": -8.7, "r²SCAN": -7.92, "PBEsol": -6.61}, "η_in_HSE06": 0.4}, {"nucleus": "¹⁷O", "count": 1, "place_Å": "-2.65 3.99 -2.54", "from_the_nearest_atom_with_the_most_spin_Å": 2.07, "neighbours": "1 O at 2.07 Å and 4 Hf at 2.19 to 2.32 Å", "spin_on_each_atom": {"HSE06": 0.404, "DD-PBE0": 0.402, "r²SCAN": 0.384, "PBEsol": 0.355}, "spin_in_its_sphere_in_HSE06": {"s": 0.011, "p": 0.348}, "isotropic_a_MHz": {"HSE06": -71.5, "DD-PBE0": -67.4, "r²SCAN": -85.4, "PBEsol": -47.0}, "core's_part_of_a_in_HSE06_MHz": 56.9, "axial_b_MHz": {"HSE06": -66.4, "DD-PBE0": -66.0, "r²SCAN": -63.2, "PBEsol": -56.5}, "principal_values_in_HSE06_MHz": [-204, -5.33, -4.86], "axis_of_b_in_HSE06": "-0.33 0.94 -0.13", "quadrupole_coupling_eQVzz/h_MHz": {"HSE06": -6.44, "DD-PBE0": -6.39, "r²SCAN": -5.92, "PBEsol": -5.19}, "η_in_HSE06": 0.23}, {"nucleus": "¹⁷⁷Hf", "count": 1, "place_Å": "-3.83 2.65 -1.23", "from_the_nearest_atom_with_the_most_spin_Å": 2.09, "neighbours": "7 O at 2.02 to 2.24 Å", "spin_on_each_atom": {"HSE06": -0.013, "DD-PBE0": -0.012, "r²SCAN": -0.011, "PBEsol": -0.008}, "spin_in_its_sphere_in_HSE06": {"s": -0.001, "d": -0.012}, "isotropic_a_MHz": {"HSE06": -25.5, "DD-PBE0": -24.2, "r²SCAN": -21.7, "PBEsol": -17.1}, "axial_b_MHz": {"HSE06": -0.89, "DD-PBE0": -0.86, "r²SCAN": -0.82, "PBEsol": -0.73}, "principal_values_in_HSE06_MHz": [-27.3, -25.4, -23.7]}, {"nucleus": "¹⁷⁷Hf", "count": 1, "place_Å": "-1.38 2.67 -3.97", "from_the_nearest_atom_with_the_most_spin_Å": 2.08, "neighbours": "7 O at 2.00 to 2.32 Å", "spin_on_each_atom": {"HSE06": -0.011, "DD-PBE0": -0.011, "r²SCAN": -0.01, "PBEsol": -0.007}, "spin_in_its_sphere_in_HSE06": {"s": -0.001, "p": -0.001, "d": -0.011}, "isotropic_a_MHz": {"HSE06": -24.5, "DD-PBE0": -23.2, "r²SCAN": -20.5, "PBEsol": -15.6}, "axial_b_MHz": {"HSE06": -1.05, "DD-PBE0": -1.01, "r²SCAN": -0.93, "PBEsol": -0.8}, "principal_values_in_HSE06_MHz": [-26.6, -24.1, -22.8], "axis_of_b_in_HSE06": "0.71 -0.29 -0.64"}, {"nucleus": "¹⁷⁷Hf", "count": 1, "place_Å": "-4.10 4.99 -3.85", "from_the_nearest_atom_with_the_most_spin_Å": 4.0, "neighbours": "7 O at 2.03 to 2.28 Å", "spin_on_each_atom": {"HSE06": 0.007, "DD-PBE0": 0.007, "r²SCAN": 0.006, "PBEsol": 0.007}, "spin_in_its_sphere_in_HSE06": {"p": 0.002, "d": 0.003}, "isotropic_a_MHz": {"HSE06": 13.6, "DD-PBE0": 13.4, "r²SCAN": 10.7, "PBEsol": 7.34}, "axial_b_MHz": {"HSE06": 4.99, "DD-PBE0": 5.07, "r²SCAN": 5.03, "PBEsol": 5.19}, "principal_values_in_HSE06_MHz": [23.6, 8.77, 8.54], "axis_of_b_in_HSE06": "0.78 -0.27 0.57"}, {"nucleus": "¹⁷O", "count": 1, "place_Å": "-1.96 6.61 -2.02", "from_the_nearest_atom_with_the_most_spin_Å": 4.54, "neighbours": "3 Hf at 2.03 to 2.15 Å", "spin_on_each_atom": {"HSE06": 0.02, "DD-PBE0": 0.021, "r²SCAN": 0.03, "PBEsol": 0.04}, "spin_in_its_sphere_in_HSE06": {"s": 0.001, "p": 0.018}, "isotropic_a_MHz": {"HSE06": -3.03, "DD-PBE0": -2.9, "r²SCAN": -4.67, "PBEsol": -2.24}, "core's_part_of_a_in_HSE06_MHz": 2.93, "axial_b_MHz": {"HSE06": -3.59, "DD-PBE0": -3.82, "r²SCAN": -5.1, "PBEsol": -6.29}, "principal_values_in_HSE06_MHz": [-10.2, 0.6, 0.52], "axis_of_b_in_HSE06": "0.41 0.82 0.40", "quadrupole_coupling_eQVzz/h_MHz": {"HSE06": 1.55, "DD-PBE0": 1.49, "r²SCAN": 1.3, "PBEsol": 1.11}, "η_in_HSE06": 0.57}], "agreement_between_methods": {"about": "Each is against HSE06. The overlap is 1 − Σ|s − s′|/Σ(|s| + |s′|) over all atoms, and is 1 where their spins are the same. The counts and the mean are over the shells above that have a principal value of 5 MHz or more in HSE06, and the mean is of the changes' sizes, in the principal value whose axis lies nearest to that of HSE06's largest. DD-PBE0 has nearly HSE06's share of exact exchange in this host, so their agreement is little test.", "DD-PBE0": {"overlap_of_the_atoms'_spins": 0.99, "shells_with_the_same_sign_of_a": "7 of 7", "same_strongest_shell": true, "mean_change_in_the_largest_principal_value_percent": 3}, "r²SCAN": {"overlap_of_the_atoms'_spins": 0.94, "shells_with_the_same_sign_of_a": "7 of 7", "same_strongest_shell": true, "mean_change_in_the_largest_principal_value_percent": 15}, "PBEsol": {"overlap_of_the_atoms'_spins": 0.87, "shells_with_the_same_sign_of_a": "7 of 7", "same_strongest_shell": false, "mean_change_in_the_largest_principal_value_percent": 28}}, "host_crystal": {"space_group": "Pca2_1", "primitive_cell_Å": ["0.0000 5.0301 0.0000", "0.0000 0.0000 5.0588", "5.2461 0.0000 0.0000"], "supercell_matrix": [[-2, 1, -1], [1, -2, -1], [-1, -2, 1]], "nearest_image_Å": 12.4}, "run_times": ["a rough start in PBEsol or PBEsol+U, an HSE06 relaxation, and the couplings in HSE06 and then in the three other methods, in VASP (144 atoms): 10,031 s on 16 vCPUs (AMD EPYC)."]}